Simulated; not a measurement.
{"formula": "BaSr(SO3)2", "space_group": "C2/c", "property": "band gap", "method": {"name": "HSE06, without phonons or spin–orbit coupling, but for the values that name the coupling", "program": "dft", "known_error": "In our tests on crystals other than halides to which it gave 4 to 6 eV, HSE06 missed 14 measured band gaps by 0.4 eV on average, nearly always too narrow, and 28 edges of absorption by as much, either way."}, "notes": ["Coordinates of k are in the reciprocal axes of the conventional cell."], "values": {"band_gap_eV": 5.94, "gap_type": "indirect", "valence_top_at": "zone-boundary point k = (0, 1, 0)", "conduction_bottom_at": "zone-boundary point k = (0.5, 0.5, −0.5)", "least_direct_gap_eV": 5.99, "least_direct_gap_at": "zone-boundary point k = (0, 1, 0)", "band_gap_with_spin_orbit_eV": 5.94}, "structure": {"cell": {"a": 8.63, "b": 10.676, "c": 7.263, "beta": 108.18}, "sites": [["Ba", "4e", 0, 0.1485, 0.25], ["Sr", "4e", 0, 0.5678, 0.25], ["S", "8f", 0.2079, 0.1349, 0.7883], ["O", "8f", 0.1063, 0.3725, 0.1031], ["O", "8f", 0.186, 0.0361, 0.6285], ["O", "8f", 0.1852, 0.2614, 0.685]], "relaxed_in": "r²SCAN", "starting_structure": "a calculated one from the Alexandria database"}, "ground_state": {"method": "r²SCAN", "program": "dft", "energy_above_hull_meV_per_atom": 121, "band_gap_eV": 4.92, "magnetic_order": "none"}, "notes_on_the_results": {"notes": ["Spin–orbit coupling doesn't change the gap in r²SCAN on this structure, and so is taken not to change HSE06's."]}, "run_times": {"this_property": ["HSE06 single point with band energies (20 atoms, 18 k-points, bands at 6 k-points): 17 s on 16 vCPUs (AMD EPYC).", "r²SCAN+SOC single point with band energies (20 atoms, 36 k-points, with a search for the band edges over many further k-points): 15 s on 16 vCPUs (AMD EPYC).", "Together these used 8.5 vCPU-minutes.", "Of these, the runs added for a study of the band edges with spin–orbit coupling (methods run: r²SCAN+SOC) used 4.0 vCPU-minutes.", "A calculation may also rest on runs that weren't added for it."]}}